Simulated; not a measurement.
{"formula": "Ag2Cd3P10", "space_group": "R3m", "property": "point defect", "of": {"defect": "Ag vacancy", "site": ["Ag", "3a", 0, 0, 0]}, "method": {"name": "r²SCAN supercell at one k-point, searched from several starting structures in PBEsol, corrected for its size, and set against HSE06's band edges", "program": "VASP 6.6.1, with our DFT code for the band edges and the permittivity, and pydefect 0.10.1 for the correction"}, "notes": ["Charges from +3 to −1 were calculated, in a supercell of 60 atoms whose images lie 10.8 Å apart. There, at one mean-value k-point, away from Γ, VASP relaxed twelve defect structures with PBEsol, and then, with r²SCAN, the best at each charge that the defect held. A relaxation stops, often at its first step in the second functional, once it is predicted to gain under 4 meV more in the first or 8 meV in the second, and that gain is counted. One that runs out of steps may have up to 50 meV left. The size correction (after Kumagai and Oba) uses a static permittivity of 12.7 to 12.9 by axis. Of two sites it is on the one that is lowest at a charge of +1, by 0.31 eV in PBEsol. Its other charges were started only there, and on another site its levels may differ.", "The remaining notes are on the crystal's structure and ground state.", "The gap in r²SCAN is typically 20 to 30% too narrow, by our tests."], "caution": "Some of these results are doubtful; see the notes after them.", "structure": {"cell": {"a": 7.642, "c": 18.471}, "sites": [["Ag", "3a", 0, 0, 0], ["Ag", "3a", 0, 0, 0.4004], ["Cd", "9b", 0.1288, 0.8712, 0.8713], ["P", "3a", 0, 0, 0.5343], ["P", "9b", 0.1598, 0.8402, 0.7293], ["P", "9b", 0.1773, 0.8227, 0.2408], ["P", "9b", 0.1782, 0.8218, 0.3592]], "relaxed_in": "r²SCAN", "starting_structure": "a guess, made by putting other elements into another crystal's structure, and relaxing or resizing it with learned potentials"}, "values": {"host_band_gap_eV": 1.53, "stable_charges": [1, -1], "further_charges_may_be_stable": true, "transition_levels": [{"charges": "+1/-1", "above_valence_band_eV": 0.36, "below_conduction_band_eV": 1.16}], "formation_energy_with_fermi_level_at_valence_band_top_eV": {"+1": 1.14, "-1": 1.86}, "formation_energy_with_fermi_level_in_mid_gap_eV": 1.1, "growth_for_these_energies": {"favours_the_defect": "most", "chemical_potentials_from_elements_at_0_K_eV": {"Ag": -0.16}, "in_equilibrium_with": ["solid CdP₂ from the Materials Project", "solid CdP₄ from the Materials Project"]}, "opposite_growth": {"chemical_potentials_from_elements_at_0_K_eV": {"Ag": 0.0}, "in_equilibrium_with": ["elemental Ag"], "adds_to_formation_energy_eV": 0.16}}, "ground_state": {"method": "r²SCAN", "program": "our DFT code", "energy_above_hull_meV_per_atom": 0, "magnetic_order": "none"}, "notes_on_the_results": {"notes": ["Aligned by the mean electrostatic potential, HSE06's valence-band top lies 0.24 eV below r²SCAN's, and its conduction-band bottom 0.08 eV above r²SCAN's, whose gap is 1.20 eV with the supercell's settings. Unless it is said below, a deep level stays put while those edges move, so its depth changes by that edge's shift.", "The level (+1/−1) takes more than one electron at once (negative U), and there the charge 0 lies 0.32 eV higher by a hydrogen-like estimate.", "At a charge of +1, its 3 nearest P (at first 2.57 Å away) move about 0.1 Å inwards, and its 3 nearest Cd (at first 2.92 Å away) move about 0.6 Å outwards. At a charge of −1, its 3 nearest P (at first 2.57 Å away) move about 0.05 Å inwards, and its 3 nearest Cd (at first 2.92 Å away) move by under 0.05 Å on average.", "A separate search, for the crystal's doping limits, found this defect lower, with a formation energy at the valence-band top of 1.66 eV at a charge of −1, though perhaps on another site. So a stable charge or a level may be missing or wrong here."], "on_the_method": {"known_error": "This sort of defect wasn't checked systematically, but donors' levels deeper than 0.1 eV were 0.4 eV from measured ones on average, and anion vacancies' 0.6 eV; formation energies were 0.5 eV off for Schottky and Frenkel pairs, nearly all in halides, and a like calculation of neutral oxygen vacancies was 0.8 eV off."}}, "run_times": {"this_property": ["Our DFT code, r²SCAN single point (15 atoms, 3×3×3 k-mesh): 4 s on 4 vCPUs (AMD EPYC).", "Our DFT code, HSE06 single point with band energies (15 atoms, 4×4×4 k-mesh, bands at 1 k-point): 99 s on 16 vCPUs (Intel Xeon).", "Our DFT code, r²SCAN single point with band energies (15 atoms, 4×4×4 k-mesh, bands at 4 k-points): 8 s on 4 vCPUs (AMD EPYC).", "Our DFT code, r²SCAN DFPT Γ-point phonons, permittivity and Born charges with their ground state (15 atoms, 4×4×4 k-mesh, further k-points of its own for the field's response): 64 s on 16 vCPUs (Intel Xeon).", "pydefect, finite-size charge corrections, 11 runs: 2 to 3 s each on 4 vCPUs (Intel Xeon), summing to 23 s.", "Its runs, timed or not, include those on the perfect crystal, and any on an element, but not those behind its hull of competing phases."]}}